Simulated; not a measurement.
{"formula": "KAlAs2O7", "space_group": "P-1", "property": "Seebeck coefficient against doping and temperature", "of": {"carriers": "electrons"}, "method": {"name": "Boltzmann equation at a constant relaxation time, on HSE06's bands with spin–orbit coupling, as our own script fitted them to its levels and r²SCAN's", "program": "The DFT code and BoltzTraP2 26.3.1", "known_error": "In our only tests with gaps over 1 eV in r²SCAN, on three oxides and TiCoSb, whose gaps reach 2.2 eV, it fell short of all 14 measured coefficients, typically by a third."}, "notes": ["BoltzTraP2 interpolated the bands from 156 k-points that symmetry leaves distinct, and misses further points near the edges by about 1 meV.", "Each mass is that of one parabolic band with as many electrons and the same conductivity or Seebeck coefficient.", "The values without an axis are for grains of all orientations side by side. In so low a symmetry the axes are the conductivity's principal ones, which are found anew at each doping and temperature.", "While one sign of carrier conducts, the coefficient depends on how the relaxation time changes with energy, and not on its length. The second set of values has scattering in proportion to the density of states, which in doped crystals missed measurements by more, nearly always falling short, and sometimes had the wrong sign.", "The highest power factor is sought among the dopings of 10¹⁷ to 10²¹ per cm³ that give the coefficient the carriers' own sign, and leave the Fermi level within 0.5 eV of the gap.", "Doping only moves the Fermi level in the static crystal's bands, which is crude at 10²¹ per cm³. Phonon drag and polarons are left out, and whether the crystal can be so doped or so heated isn't calculated.", "The remaining notes are on the crystal's structure and ground state.", "The gap in r²SCAN is typically 20 to 30% too narrow, by our tests."], "caution": "Some of these results are doubtful; see the notes after them.", "values": {"net_doping_per_cm3": [1e+18, 1e+19, 1e+20, 1e+21], "seebeck_coefficient_microvolt_per_K": {"300 K": [-401, -210, -67, null], "600 K": [-492, -296, -123, null], "900 K": [-546, -349, -166, null]}, "seebeck_coefficient_with_scattering_by_density_of_states_microvolt_per_K": {"300 K": [-351, -167, -42, null], "600 K": [-441, -248, -84, null], "900 K": [-493, -297, -119, null]}, "seebeck_coefficient_by_axis_microvolt_per_K": {"best conducting": {"300 K": [-401, -210, -68, null], "600 K": [-492, -296, -124, null], "900 K": [-546, -350, -166, null]}, "second": {"300 K": [-401, -211, -67, null], "600 K": [-491, -296, -123, null], "900 K": [-546, -349, -166, null]}, "third": {"300 K": [-401, -210, -67, null], "600 K": [-491, -296, -123, null], "900 K": [-545, -348, -165, null]}}, "conductivity_over_relaxation_time_1e18_per_ohm_m_s": {"300 K": [0.057, 0.56, 5.3, null], "600 K": [0.055, 0.54, 5.2, null], "900 K": [0.052, 0.52, 5.0, null]}, "conductivity_over_relaxation_time_by_axis_1e18_per_ohm_m_s": {"best conducting": {"300 K": [0.061, 0.61, 5.8, null], "600 K": [0.059, 0.59, 5.6, null], "900 K": [0.057, 0.57, 5.5, null]}, "second": {"300 K": [0.059, 0.58, 5.5, null], "600 K": [0.056, 0.56, 5.4, null], "900 K": [0.054, 0.54, 5.2, null]}, "third": {"300 K": [0.05, 0.5, 4.7, null], "600 K": [0.048, 0.48, 4.6, null], "900 K": [0.046, 0.46, 4.4, null]}}, "fermi_level_above_the_conduction_band_bottom_eV": {"300 K": [-0.06, 0.01, 0.15, null], "600 K": [-0.17, -0.04, 0.14, null], "900 K": [-0.3, -0.12, 0.11, null]}, "conductivity_mass_in_electron_masses": {"300 K": [0.5, 0.5, 0.53, null], "600 K": [0.52, 0.52, 0.54, null], "900 K": [0.54, 0.54, 0.56, null]}, "seebeck_mass_in_electron_masses": {"300 K": [0.49, 0.49, 0.5, null], "600 K": [0.49, 0.49, 0.5, null], "900 K": [0.5, 0.5, 0.51, null]}, "highest_power_factor_over_relaxation_time_1e10_W_per_m_K2_s": {"300 K": 2.9, "600 K": 7.9, "900 K": 14}, "doping_at_that_power_factor_per_cm3": {"300 K": 3e+19, "600 K": 8e+19, "900 K": 2e+20}, "seebeck_coefficient_at_that_power_factor_microvolt_per_K": {"300 K": -130, "600 K": -135, "900 K": -135}, "gap_of_these_bands_eV": 5.45}, "structure": {"cell": {"a": 6.21, "b": 6.3, "c": 8.142, "alpha": 96.43, "beta": 104.74, "gamma": 102.87}, "sites": [["K", "1a", 0, 0, 0], ["K", "1b", 0, 0, 0.5], ["Al", "2i", 0.3763, 0.692, 0.2259], ["As", "2i", 0.173, 0.4678, 0.8109], ["As", "2i", 0.4872, 0.2459, 0.3357], ["O", "2i", 0.0955, 0.6909, 0.2775], ["O", "2i", 0.2153, 0.6503, 0.9865], ["O", "2i", 0.2235, 0.6282, 0.6512], ["O", "2i", 0.3191, 0.3825, 0.2198], ["O", "2i", 0.3371, 0.2898, 0.8212], ["O", "2i", 0.4216, 0.9947, 0.2203], ["O", "2i", 0.4564, 0.2468, 0.5328]], "relaxed_in": "r²SCAN", "starting_structure": "a measured one from the Crystallography Open Database"}, "ground_state": {"method": "r²SCAN", "program": "dft", "energy_above_hull_meV_per_atom": 0, "magnetic_order": "none"}, "notes_on_the_results": {"notes": ["The bands are r²SCAN's, corrected by a fit to HSE06's own levels at 40 k-points. Near the edges the fit misses a point that is left out of it by about 2 meV, on average.", "The bands have a gap of 5.45 eV, against a gap of 4.21 eV in r²SCAN with spin–orbit coupling.", "Within 0.3 eV of their bottom, the conduction bands have minima at Γ (one valley).", "A null Seebeck coefficient at one doping is where the Fermi level would lie over 0.5 eV beyond the gap, which wasn't calculated."]}, "run_times": {"this_property": ["r²SCAN+SOC single point with band energies, 5 runs (22 atoms, 40 k-points): from 15 s (bands at 20 k-points) to 76 s (bands at 74 k-points) on 16 vCPUs, summing to 3.3 min.", "Gaussian-process model of a hybrid's correction to the bands, 3 runs: 1 to 2 s each on 4 vCPUs (AMD EPYC), summing to 4 s.", "HSE06+SOC single point with band energies, 3 runs (22 atoms, 18 k-points, light settings): from 61 s (bands at 12 k-points) to 3.1 min (bands at 9 k-points) on 32 vCPUs, summing to 6.5 min.", "BoltzTraP2, band interpolation and Boltzmann transport (22 atoms, 15 bands, 156 irreducible k-points): 5 s on 4 vCPUs (AMD EPYC).", "BoltzTraP2, band interpolation and search for valleys (22 atoms, 15 bands, 156 irreducible k-points): 3 s on 4 vCPUs (AMD EPYC).", "Together these used 4.4 vCPU-hours."]}}